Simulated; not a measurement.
{"formula": "NaF", "space_group": "Fm-3m", "property": "the electronic permittivity and Born charges in a chosen functional, on the same structure", "method": {"name": "the electrons' response, starting from the crystal as relaxed in r²SCAN", "program": "our DFT code", "settings": {"functional": "pbesol"}, "run_in": "PBEsol", "as_run": ["Our DFT code calculated the response to a field by perturbation theory in PBEsol, on the structure from r²SCAN."], "by_quantity": ["birefringence: PBEsol, on the structure from r²SCAN, of the electrons alone, at long wavelengths; in size", "electronic permittivity: PBEsol, on the structure from r²SCAN", "refractive index: PBEsol, on the structure from r²SCAN, of the electrons alone, at long wavelengths"], "in_general": "Perturbation theory in the chosen functional, with no U, gives the electrons' response to a uniform field, with local fields and exchange and correlation. The structure and magnetic order stay the ground state's, so a difference between functionals is the electrons' alone. Against about 20 crystals' measurements, the mean permittivity in PBEsol was typically 10% high, in r²SCAN 4% high and in HSE06 2% off, more at narrow gaps. Our DFT code, or in a repeat VASP, gives the permittivity and the Born charges, and our own scripts impose the crystal's symmetry and the charges' sum rule, and take square roots for the indices."}, "notes": ["Our DFT code calculated the response to a field by perturbation theory in PBEsol, on the structure from r²SCAN."], "values": {"electronic_permittivity_in_PBEsol": 1.9, "refractive_index_in_PBEsol": 1.379, "birefringence_in_PBEsol": 0}, "structure": {"cell": {"a": 4.594}, "sites": [["Na", "4a", 0, 0, 0], ["F", "4b", 0.5, 0.5, 0.5]], "relaxed_in": "r²SCAN", "starting_structure": "a measured one from the Crystallography Open Database"}, "notes_on_the_results": {"notes": ["Electronic permittivity ε∞, with the ions held: 1.90. Well below the gap and above the vibrations, the mean gives a refractive index of 1.379.", "Born charges in e, as means over directions: Na +1.01, F −1.01."]}, "run_times": {"this_calculation": ["Our DFT code, PBEsol single point (2 atoms, 7×7×7 k-mesh): 2 s on 4 vCPUs (Intel Xeon).", "Our DFT code, PBEsol DFPT permittivity and Born charges with their ground state (2 atoms, 7×7×7 k-mesh): 1 s on 4 vCPUs (Intel Xeon).", "Together these used 12 vCPU-seconds."]}}